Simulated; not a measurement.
{"formula": "SrAu2ZnIn", "space_group": "I-4m2", "property": "electric field gradients and quadrupole couplings", "method": {"name": "r²SCAN", "program": "dft", "known_error": "These runs use's own PAW data, which differ from the ground state's."}, "notes": ["The gradients are for atoms at rest. Vzz is the tensor's principal value of largest size. A coupling is the size of eQVzz/h, for the isotope's tabulated quadrupole moment Q (Stone, IAEA, INDC(NDS)-0833, 2021).", "Spin–orbit coupling is left out, which can move the gradients at and beside Au and In. In our tests it moved some heavy elements' by next to nothing, and Bi's in Bi₂Se₃ by over half."], "caution": "Some of these results are doubtful; see the notes after them.", "structure": {"cell": {"a": 4.34, "c": 12.255}, "sites": [["Sr", "2a", 0, 0, 0], ["Au", "4e", 0, 0, 0.3871], ["Zn", "2c", 0, 0.5, 0.25], ["In", "2d", 0, 0.5, 0.75]], "relaxed_in": "r²SCAN", "starting_structure": "a calculated one from the Alexandria database"}, "values": {"sites": {"Sr": {"Vzz_1e21_V_per_m2": 4.77, "asymmetry": 0.0, "isotope": "87Sr", "quadrupole_coupling_size_MHz": 35.2, "highest_NQR_line_MHz": 5.86}, "Au": {"Vzz_1e21_V_per_m2": -15.4, "asymmetry": 0.69, "Vzz_axis": "along c (towards a neighbouring Au)", "isotope": "197Au", "quadrupole_coupling_size_MHz": 204, "highest_NQR_line_MHz": 110}, "Zn": {"Vzz_1e21_V_per_m2": -0.19, "asymmetry": 0.0, "isotope": "67Zn", "quadrupole_coupling_size_MHz": 0.575, "highest_NQR_line_MHz": 0.173}, "In": {"Vzz_1e21_V_per_m2": -6.37, "asymmetry": 0.0, "isotope": "115In", "quadrupole_coupling_size_MHz": 119, "highest_NQR_line_MHz": 19.8}}}, "ground_state": {"method": "r²SCAN", "program": "dft", "energy_above_hull_meV_per_atom": 22, "magnetic_order": "none"}, "notes_on_the_results": {"notes": ["By Löwdin's projections in the DFT code, Au's d orbitals hold 9.69 electrons, and dxy + dx²−y² − (dxz + dyz)/2 − dz² is +0.01, with z along the axis of Vzz. These counts move charge from anions to cations, so they compare only between sites with like neighbours, and to about 0.03 electron. A positive imbalance makes Vzz more positive, but uneven p orbitals, which aren't counted, often outweigh it.", "The gradient at Au is less sure than the known error says. Those of linear gold(I) were 11 to 38% too small, and those of square-planar gold(III) up to 1.9 mm/s off, most of all where the measured one is near zero.", "At Sr, Zn and In, a coarser mesh of k-points may change the gradient by up to a quarter, or by 0.04 × 10²¹ V/m² where it is small."]}, "run_times": {"this_property": ["r²SCAN single point with electric field gradients (5 atoms, 4,000 k-points): 53 s on 4 vCPUs (Intel Xeon).", "r²SCAN single point with electric field gradients on a coarser k-mesh as a check (5 atoms, 1,728 k-points): 36 s on 4 vCPUs (Intel Xeon).", "r²SCAN single point (5 atoms, 800 k-points): 22 s on 4 vCPUs (AMD EPYC).", "Together these used 7.4 vCPU-minutes."]}}